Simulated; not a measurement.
{"formula": "La2Hf2O7", "space_group": "P2_1", "property": "electric field gradients and quadrupole couplings", "method": {"name": "r²SCAN", "program": "dft", "known_error": "In our tests on 74 crystals, 83 quadrupole couplings of various elements lay typically 10% from the measured ones, and within 25% four times in five, though small ones can be far off."}, "notes": ["The gradients are for atoms at rest. Vzz is the tensor's principal value of largest size. A coupling is the size of eQVzz/h, for the isotope's tabulated quadrupole moment Q (Stone, IAEA, INDC(NDS)-0833, 2021). A site's number counts its element's sites in the structure's order.", "Spin–orbit coupling is left out, which can move the gradients at and beside Hf. In our tests it moved some heavy elements' by next to nothing, and Bi's in Bi₂Se₃ by over half.", "The remaining notes are on the crystal's structure and ground state.", "The gap in r²SCAN is typically 20 to 30% too narrow, by our tests."], "caution": "Some of these results are doubtful; see the notes after them.", "structure": {"cell": {"a": 8.038, "b": 5.726, "c": 13.765, "beta": 98.4}, "sites": [["La", "2a", 0.1425, 0, 0.069], ["La", "2a", 0.2278, 0.4459, 0.4052], ["La", "2a", 0.2815, 0.9353, 0.6204], ["La", "2a", 0.3566, 0.441, 0.9014], ["Hf", "2a", 0.0294, 0.4462, 0.6141], ["Hf", "2a", 0.0769, 0.9481, 0.8173], ["Hf", "2a", 0.4163, 0.4544, 0.1792], ["Hf", "2a", 0.4729, 0.9464, 0.3836], ["O", "2a", 0.0165, 0.1322, 0.6816], ["O", "2a", 0.0485, 0.7262, 0.5167], ["O", "2a", 0.0852, 0.2183, 0.9137], ["O", "2a", 0.1184, 0.6634, 0.7219], ["O", "2a", 0.1283, 0.7259, 0.9295], ["O", "2a", 0.1753, 0.3622, 0.1986], ["O", "2a", 0.2245, 0.0196, 0.3953], ["O", "2a", 0.2712, 0.3574, 0.5849], ["O", "2a", 0.3255, 0.0446, 0.802], ["O", "2a", 0.3774, 0.7514, 0.1067], ["O", "2a", 0.4078, 0.2444, 0.0595], ["O", "2a", 0.4293, 0.6257, 0.3206], ["O", "2a", 0.461, 0.7261, 0.5182], ["O", "2a", 0.4924, 0.6596, 0.7255]], "relaxed_in": "r²SCAN", "starting_structure": "a calculated one from the Materials Project"}, "values": {"sites": {"La1": {"Vzz_1e21_V_per_m2": 19.0, "asymmetry": 0.63, "Vzz_axis": "at 78° to its shortest bond (to O)", "isotope": "139La", "quadrupole_coupling_size_MHz": 94.4, "highest_NQR_line_MHz": 19.4}, "La2": {"Vzz_1e21_V_per_m2": -11.7, "asymmetry": 0.75, "Vzz_axis": "at 48° to its shortest bond (to O)", "isotope": "139La", "quadrupole_coupling_size_MHz": 58.5, "highest_NQR_line_MHz": 11.8}, "La3": {"Vzz_1e21_V_per_m2": 6.86, "asymmetry": 0.55, "Vzz_axis": "at 43° to its shortest bond (to O)", "isotope": "139La", "quadrupole_coupling_size_MHz": 34.2, "highest_NQR_line_MHz": 7.1}, "La4": {"Vzz_1e21_V_per_m2": -16.9, "asymmetry": 0.99, "isotope": "139La", "quadrupole_coupling_size_MHz": 84.1, "highest_NQR_line_MHz": 16.1}, "Hf1": {"Vzz_1e21_V_per_m2": -15.4, "asymmetry": 0.7, "isotope": "177Hf", "quadrupole_coupling_size_MHz": 1254, "highest_NQR_line_MHz": 255}, "Hf2": {"Vzz_1e21_V_per_m2": 12.3, "asymmetry": 0.22, "isotope": "177Hf", "quadrupole_coupling_size_MHz": 1006, "highest_NQR_line_MHz": 214}, "Hf3": {"Vzz_1e21_V_per_m2": -11.4, "asymmetry": 0.55, "isotope": "177Hf", "quadrupole_coupling_size_MHz": 932, "highest_NQR_line_MHz": 193}, "Hf4": {"Vzz_1e21_V_per_m2": 14.5, "asymmetry": 1.0, "isotope": "177Hf", "quadrupole_coupling_size_MHz": 1178, "highest_NQR_line_MHz": 226}, "O1": {"Vzz_1e21_V_per_m2": 0.96, "asymmetry": 0.5, "isotope": "17O", "quadrupole_coupling_size_MHz": 0.595, "highest_NQR_line_MHz": 0.171}, "O2": {"Vzz_1e21_V_per_m2": 1.66, "asymmetry": 0.97, "isotope": "17O", "quadrupole_coupling_size_MHz": 1.03, "highest_NQR_line_MHz": 0.274}, "O3": {"Vzz_1e21_V_per_m2": -1.26, "asymmetry": 0.82, "isotope": "17O", "quadrupole_coupling_size_MHz": 0.781, "highest_NQR_line_MHz": 0.213}, "O4": {"Vzz_1e21_V_per_m2": 1.01, "asymmetry": 0.35, "isotope": "17O", "quadrupole_coupling_size_MHz": 0.626, "highest_NQR_line_MHz": 0.184}, "O5": {"Vzz_1e21_V_per_m2": -1.55, "asymmetry": 0.64, "isotope": "17O", "quadrupole_coupling_size_MHz": 0.959, "highest_NQR_line_MHz": 0.269}, "O6": {"Vzz_1e21_V_per_m2": 0.99, "asymmetry": 0.37, "isotope": "17O", "quadrupole_coupling_size_MHz": 0.614, "highest_NQR_line_MHz": 0.18}, "O7": {"Vzz_1e21_V_per_m2": -0.58, "asymmetry": 0.46, "isotope": "17O", "quadrupole_coupling_size_MHz": 0.362, "highest_NQR_line_MHz": 0.104}, "O8": {"Vzz_1e21_V_per_m2": -1.24, "asymmetry": 0.42, "isotope": "17O", "quadrupole_coupling_size_MHz": 0.767, "highest_NQR_line_MHz": 0.223}, "O9": {"Vzz_1e21_V_per_m2": -0.4, "asymmetry": 0.91, "isotope": "17O", "quadrupole_coupling_size_MHz": 0.25, "highest_NQR_line_MHz": 0.067}, "O10": {"Vzz_1e21_V_per_m2": -1.54, "asymmetry": 0.65, "isotope": "17O", "quadrupole_coupling_size_MHz": 0.954, "highest_NQR_line_MHz": 0.267}, "O11": {"Vzz_1e21_V_per_m2": 0.79, "asymmetry": 0.55, "isotope": "17O", "quadrupole_coupling_size_MHz": 0.492, "highest_NQR_line_MHz": 0.14}, "O12": {"Vzz_1e21_V_per_m2": -1.09, "asymmetry": 0.64, "isotope": "17O", "quadrupole_coupling_size_MHz": 0.675, "highest_NQR_line_MHz": 0.189}, "O13": {"Vzz_1e21_V_per_m2": -1.77, "asymmetry": 0.76, "isotope": "17O", "quadrupole_coupling_size_MHz": 1.09, "highest_NQR_line_MHz": 0.301}, "O14": {"Vzz_1e21_V_per_m2": 1.17, "asymmetry": 0.49, "isotope": "17O", "quadrupole_coupling_size_MHz": 0.723, "highest_NQR_line_MHz": 0.208}}}, "ground_state": {"method": "r²SCAN", "program": "dft", "energy_above_hull_meV_per_atom": 40, "magnetic_order": "none"}, "notes_on_the_results": {"notes": ["Where the asymmetry is near 1, Vzz's sign and axis say little.", "The remaining notes are on the crystal's structure and ground state.", "The crystal lies 40 meV per atom above another structure of this formula, one from the Materials Project in space group Fd-3m."]}, "run_times": {"this_property": ["r²SCAN single point with electric field gradients (44 atoms, 72 k-points): 56 s on 16 vCPUs (AMD EPYC)."]}}